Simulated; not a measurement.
{"formula": "Ca2Pd2Cu", "space_group": "Fdd2", "property": "relaxed structure and formation energy", "method": {"name": "r²SCAN", "program": "dft", "known_error": "On alloys and other crystals with few anions or none in our tests, it missed measured formation enthalpies by 0.05 eV per atom and volumes by 1.5% on average. Its competing phases and elements may have used any of our builds. Put on one zero, their energies agreed within 0.13 meV per atom in nine of ten, but about one magnetic run in fifty ended in another state."}, "notes": ["A learned potential took the relaxation's first steps, and DFT finished it. No distortion of lower symmetry was looked for, except any that an order of spins or orbitals brings, so the crystal may be unstable against one.", "The hull is built from a list of measured and predicted phases of these elements, in the same method. Most of those were relaxed by a learned potential and then loosely by DFT, which in a few left the potential's cell as it was.", "In our tests the cohesive energies of 22 transition metals missed by 0.4 eV per atom on average, and a compound carries its elements' errors in proportion.", "The states at the Fermi level are averaged over about 0.1 eV.", "The formation energy is relative to fcc Ca, fcc Pd (ferromagnetic in r²SCAN, unlike the real metal; the moments lower that metal by about 10 meV per Pd atom) and fcc Cu."], "structure": {"cell": {"a": 9.693, "b": 15.383, "c": 5.54}, "sites": [["Ca", "16b", 0.0795, 0.2016, 0], ["Pd", "16b", 0.0782, 0.1265, 0.4995], ["Cu", "8a", 0, 0, 0.2429]], "relaxed_in": "r²SCAN", "before_relaxation": {"source": "a calculated one, made by putting other elements into a structure from the Materials Project or the Crystallography Open Database and relaxing it with the learned potential PET-OMat", "space_group": "Fdd2", "cell": {"a": 9.814, "b": 15.45, "c": 5.58}, "sites": [["Ca", "16b", 0.0791, 0.2014, 0], ["Pd", "16b", 0.0779, 0.1258, 0.501], ["Cu", "8a", 0, 0, 0.234]]}}, "values": {"formation_energy_eV_per_atom": -0.557, "energy_above_hull_meV_per_atom": 16, "cohesive_energy_eV_per_atom": 3.81, "band_gap_eV": 0.0, "states_at_fermi_level_per_eV_per_atom": 0.36, "unenhanced_sommerfeld_coefficient_mJ_per_K2_per_mol_of_atoms": 0.84, "density_g_per_cm3": 5.73, "volume_Å3_per_atom": 20.65, "magnetic_order": "none", "dimensions_of_bonding": 3, "is_polar": true, "nearest_neighbours_Å": {"Pd–Cu": 2.53, "Ca–Pd": 3.0}, "neighbours": {"Ca": "6 Pd at 3.00 to 3.16 Å, 4 Cu (2 at 3.28, 1 at 3.34 and 1 at 3.47 Å) and 5 Ca (2 at 3.50, 1 at 3.63 and 2 at 3.65 Å)", "Pd": "2 Cu at 2.53 Å (140° apart), 2 Pd at 2.79 Å and 6 Ca at 3.00 to 3.16 Å", "Cu": "4 Pd at 2.53 Å and 8 Ca (4 at 3.28, 2 at 3.34 and 2 at 3.47 Å) [distorted icosahedron]"}, "lowest_mixture_of_other_formulas": [{"formula": "CaPdCu", "space_group": "Imma", "share_of_atoms": 0.45, "formation_energy_eV_per_atom": -0.485, "structure_is_from": "Alexandria"}, {"formula": "Ca2Pd3Cu", "space_group": "R-3m", "share_of_atoms": 0.3, "formation_energy_eV_per_atom": -0.629, "structure_is_from": "Alexandria"}, {"formula": "Ca3Pd2", "space_group": "R-3", "share_of_atoms": 0.25, "formation_energy_eV_per_atom": -0.621, "structure_is_from": "the Materials Project"}], "energy_above_that_mixture_meV_per_atom": 5}, "notes_on_the_results": {"notes": ["The crystal lies 16 meV per atom above another structure of this formula, one built by analogy with a form of Ca₂Pd₂Ag, in space group Immm. That structure has a formation energy of −0.573 eV per atom and 20.6 Å³ per atom, and is listed with 5 atoms in its primitive cell. On its own mesh of k-points, that structure's gap is zero in r²SCAN.", "No lower state came from starting with parallel spins."]}, "run_times": {"relaxation_and_ground_state": ["The learned potential PET-MAD, first guess at the structure, which DFT may not use (10 atoms): 25 s on 4 vCPUs (AMD EPYC).", "r²SCAN single point, 5 runs (10 atoms): from 17 s (48 k-points, spin-polarised) to 55 s (500 k-points) on 4 vCPUs, summing to 2.5 min.", "r²SCAN relaxation, 2 runs (10 atoms): 8 s (192 k-points, 5 steps) and 20 s (500 k-points, 4 steps) on 16 vCPUs (AMD EPYC).", "r²SCAN single point with band energies (10 atoms, 240 k-points, bands at 195 k-points): 27 s on 16 vCPUs (Intel Xeon).", "Together these used 27 vCPU-minutes."]}}